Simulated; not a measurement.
{"formula": "BaSn5", "space_group": "P6/mmm", "property": "relaxed structure and ground state", "method": {"name": "LDA", "program": "dft", "in_general": "The crystal is relaxed with density functional theory in a plane-wave PAW code, using LDA, the local density approximation, with spin. DFT starts from a learned potential's guess (PET-MAD or PET-OMat) where that lies near the starting structure, and from the starting structure too where the guess goes far. A few collinear magnetic orders are tried wherever a moment survives, and the relaxation keeps the starting symmetry unless such an order lowers it. All this is at 0 K, for perfectly ordered crystals, without zero-point energy, spin–orbit coupling, a Hubbard U or long-range dispersion forces.", "caveats": ["Its PAW files were made for PBE, and in tests two programs' LDA formation energies typically differed by 0.01 eV per atom, and by 0.02 in oxides."]}, "values": {"volume_Å3_per_atom": 28.07, "density_g_per_cm3": 7.21, "formation_energy_eV_per_atom": -0.364, "band_gap_eV": 0.0, "magnetic_order": "none"}, "structure": {"cell": {"a": 5.281, "c": 6.974}, "sites": [["Ba", "1a", 0, 0, 0], ["Sn", "1b", 0, 0, 0.5], ["Sn", "4h", "1/3", "2/3", 0.2886]], "relaxed_in": "LDA", "starting_structure": "a calculated one from the Materials Project", "before_relaxation": {"space_group": "P6/mmm", "cell": {"a": 5.387, "c": 7.313}, "sites": [["Ba", "1a", 0, 0, 0], ["Sn", "1b", 0, 0, 0.5], ["Sn", "4h", "1/3", "2/3", 0.296]]}}, "notes_on_the_results": {"notes": ["Relaxed BaSn₅: space group P6/mmm, 6 atoms in the primitive cell, 28.07 Å³ per atom, 7.21 g/cm³", "Neighbours: Ba has 14 Sn (2 at 3.49 and 12 at 3.65 Å). Sn1 has 12 Sn at 3.39 Å and 2 Ba at 3.49 Å. Sn2 has 7 Sn (1 at 2.95, 3 at 3.05 and 3 at 3.39 Å) and 3 Ba at 3.65 Å.", "Formation energy: −0.364 eV per atom, from bcc Ba (space group Im-3m) and white Sn (space group I4_1/amd; LDA puts this form 18 meV per atom lower than grey Sn).", "Magnetism: no moments survive from a start with parallel spins.", "Band gap (LDA): none, so it is a metal. The density of states at the Fermi level, averaged over about 0.1 eV, is 0.45 per eV per atom."]}, "run_times": {"this_calculation": ["LDA single point, 4 runs (6 atoms): from 5 s (245 k-points, light settings) to 11 s (700 k-points) on 4 vCPUs, summing to 31 s.", "LDA relaxation, 2 runs (6 atoms): 13 s (700 k-points, 4 steps) and 15 s (294 k-points, 5 steps) on 4 vCPUs.", "LDA single point with band energies (6 atoms, 384 k-points, bands at 132 k-points): 15 s on 4 vCPUs (AMD EPYC).", "Together these used 4.9 vCPU-minutes."]}}